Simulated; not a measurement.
{"formula": "C2H3KN4O4", "space_group": "P2_1/c", "property": "refractive index and optical absorption", "method": {"name": "r²SCAN+rVV10 by independent particles, moved to HSE06's gap, without excitons, local fields, phonons or spin–orbit coupling", "program": "dft", "known_error": "In our tests on 54 crystals with direct gaps over 1.2 eV, it missed the refractive index measured below the gap by 3% on average, while Abbe numbers were about a quarter too high, and absorption near the edge was often only half the measured."}, "notes": ["Local fields, which are strong in a molecule or a molecular ion, would lower the index most along its bonds, and can halve the birefringence, though they hardly changed a carbonate's.", "The onsets share the error of HSE06's gap. In our tests on 150 semiconductors to which it gave 1 to 4 eV, HSE06 missed the measured gap by 0.3 eV on average, and was up to about 1 eV too narrow in ionic ones.", "Coordinates of k are in the reciprocal axes of the conventional cell.", "The remaining notes are on the crystal's structure and ground state.", "The gap in r²SCAN+rVV10 is typically 20 to 30% too narrow, by our tests."], "caution": "The crystal's structure or ground state is in some doubt; see the notes after the results.", "values": {"refractive_index_at_long_wavelengths": 1.82, "electronic_permittivity": 3.31, "refractive_index_at_589_nm": 1.91, "refractive_index_at_589_nm_by_polarisation": {"along b": 1.83, "at 29° from c": 1.83, "at 43° from a": 2.06}, "birefringence_at_long_wavelengths": 0.165, "birefringence_at_589_nm": 0.229, "abbe_number": 10, "onset_of_direct_absorption_at_1_per_μm_eV": 3.32, "onset_above_band_gap_eV": 0.02, "onset_of_direct_absorption_at_10_per_μm_eV": 3.46, "direct_absorption_at_589_nm_per_μm": 0, "efficiency_of_an_ideal_solar_cell_0.5_μm_thick_by_direct_absorption_percent": 2.1}, "structure": {"cell": {"a": 6.953, "b": 12.956, "c": 6.817, "beta": 104.86}, "sites": [["K", "4e", 0.2042, 0.1414, 0.4315], ["C", "4e", 0.1899, 0.6566, 0.4979], ["C", "4e", 0.3634, 0.6229, 0.4231], ["O", "4e", 0.1495, 0.5321, 0.1844], ["O", "4e", 0.2952, 0.1261, 0.0225], ["O", "4e", 0.4378, 0.2068, 0.8172], ["O", "4e", 0.461, 0.526, 0.1815], ["N", "4e", 0.0988, 0.7428, 0.4478], ["N", "4e", 0.1377, 0.5882, 0.6251], ["N", "4e", 0.3281, 0.5586, 0.257], ["N", "4e", 0.4494, 0.1515, 0.9721], ["H", "4e", 0.0001, 0.5932, 0.649], ["H", "4e", 0.1674, 0.7163, 0.8577], ["H", "4e", 0.2039, 0.5184, 0.6375]], "relaxed_in": "r²SCAN+rVV10", "starting_structure": "a measured one from the Crystallography Open Database"}, "ground_state": {"method": "r²SCAN+rVV10", "program": "dft", "energy_above_hull_meV_per_atom": 574, "magnetic_order": "none"}, "notes_on_the_results": {"notes": ["Every transition is moved up by 0.92 eV, which makes the least direct gap 3.31 eV, as in HSE06. That is also its band gap, to within 0.02 eV.", "The transition across r²SCAN+rVV10's least direct gap, at a point near k = (0.11, 0, −0.16), is weak: its Kane energy 2|p|²/m is 0.10 eV, as a mean over polarisations. That is summed over the 2 transitions within about 0.03 eV of the lowest. The first transition at that point whose mean Kane energy is 1 eV or more lies 0.34 eV higher.", "Some polarisation reaches 1 per μm at 3.31 eV, and at 3.54 eV all of them do, a spread of 0.23 eV. The first polarisation lies at 44° from c and the last at 28° from a, 88° apart.", "Up to 10 eV, the mean ε₂, smoothed by 0.1 eV, has 5 peaks, of which the lowest in energy and the most prominent are 6.6 at 3.8 eV, 1.6 at 4.6 eV, 2.8 at 5.3 eV and 1.2 at 7.9 eV.", "The remaining notes are on the crystal's structure and ground state.", "Its volume ends 5% smaller than in the measured structure from which it began."]}, "run_times": {"this_property": ["HSE06 single point with band energies (56 atoms, 18 k-points, bands at 8 k-points): 47 s on 32 vCPUs (AMD EPYC).", "r²SCAN+rVV10 single point with independent-particle optics (56 atoms, 32 k-points, 268 bands, k·p interpolation between the k-points): 46 s on 16 vCPUs (AMD EPYC).", "r²SCAN+rVV10 single point with independent-particle optics (56 atoms, 32 k-points, 1 k-point for the optics, 74 empty bands): 32 s on 16 vCPUs (AMD EPYC).", "Together these used 46 vCPU-minutes."]}}